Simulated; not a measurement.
{"formula": "K2CaMgF6", "space_group": "P4/mmm", "property": "refractive index and optical absorption", "method": {"name": "r²SCAN by independent particles, moved to HSE06's gap, without excitons, local fields, phonons or spin–orbit coupling", "program": "dft", "known_error": "In our tests on 54 crystals with direct gaps over 1.2 eV, it missed the refractive index measured below the gap by 3% on average, while Abbe numbers were about a quarter too high, and absorption near the edge was often only half the measured."}, "notes": ["The onsets rest on HSE06's gap, which is too narrow in such halides, and leave out excitons, which lower a real edge and so take back part of that error. In our tests on five, that gap lay from 1.5 eV under the measured edge of absorption to 0.3 above it.", "The remaining notes are on the crystal's structure and ground state.", "The gap of a halide in r²SCAN is typically 25 to 35% too narrow, by our tests."], "structure": {"cell": {"a": 5.897, "c": 4.265}, "sites": [["K", "2e", 0, 0.5, 0.5], ["Ca", "1a", 0, 0, 0], ["Mg", "1c", 0.5, 0.5, 0], ["F", "1b", 0, 0, 0.5], ["F", "1d", 0.5, 0.5, 0.5], ["F", "4j", 0.2653, 0.2653, 0]], "relaxed_in": "r²SCAN", "starting_structure": "a calculated one, made by putting other elements into a structure from the Materials Project or the Crystallography Open Database and relaxing it with the learned potential PET-OMat"}, "values": {"refractive_index_at_long_wavelengths": 1.41, "electronic_permittivity": 1.98, "refractive_index_at_589_nm": 1.41, "refractive_index_at_589_nm_by_polarisation": {"across c": 1.41, "along c": 1.42}, "birefringence_at_long_wavelengths": 0.004, "birefringence_at_589_nm": 0.004, "abbe_number": 110, "onset_of_direct_absorption_at_1_per_μm_eV": 8.99, "onset_above_band_gap_eV": 0.28, "onset_of_direct_absorption_at_10_per_μm_eV": 9.87, "direct_absorption_at_589_nm_per_μm": 0, "efficiency_of_an_ideal_solar_cell_0.5_μm_thick_by_direct_absorption_percent": 0.0}, "ground_state": {"method": "r²SCAN", "program": "dft", "energy_above_hull_meV_per_atom": 32, "magnetic_order": "none"}, "notes_on_the_results": {"notes": ["Every transition is moved up by 1.28 eV, which makes the least direct gap 8.90 eV, as in HSE06. The band gap in HSE06 is 8.71 eV, and without phonons nothing is absorbed between the two.", "The transition across r²SCAN's least direct gap, at Γ, is forbidden or nearly so: its Kane energy 2|p|²/m is under 0.01 eV. The first transition at that point whose mean Kane energy is 1 eV or more lies 0.05 eV higher.", "Some polarisation reaches 1 per μm at 8.97 eV, and at 9.08 eV all of them do, a spread of 0.11 eV. By axis, it is first reached at 8.97 eV across c and 9.08 eV along c.", "Up to 16 eV, the mean ε₂, smoothed by 0.1 eV, has peaks of 2.8 at 12.7 eV and 1.5 at 14.8 eV."]}, "run_times": {"this_property": ["HSE06 single point with band energies (10 atoms, 54 k-points, bands at 4 k-points): 14 s on 16 vCPUs (Intel Xeon).", "r²SCAN single point with independent-particle optics (10 atoms, 175 k-points, 84 bands, k·p interpolation between the k-points): 58 s on 4 vCPUs (Intel Xeon).", "r²SCAN single point with independent-particle optics (10 atoms, 175 k-points, 1 k-point for the optics, 31 empty bands): 18 s on 4 vCPUs (Intel Xeon).", "Together these used 8.8 vCPU-minutes."]}}